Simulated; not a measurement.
{"formula": "CuCo5Te8", "space_group": "F-43m", "property": "magnetic moments under pressure", "method": {"name": "r²SCAN, from cells of slightly less and more volume with the shape and atoms relaxed, at 0 K", "program": "dft", "known_error": "In our tests of r²SCAN on three strongly magnetic metals, the net moment's fall with pressure was within 12% of the measured one in two of them, but three times too small in YFe₂, and in 29 crystals whose d ln m/d ln V was 1 or more, another meta-GGA found no magnetic order in half, and typically differed by a factor of two in the rest."}, "notes": ["The values leave out spin–orbit coupling.", "The remaining notes are on the crystal's structure and ground state.", "r²SCAN can give a metal moments that are too large, or that the real one lacks, and can choose the wrong order.", "r²SCAN puts the magnetic metals Cr, Fe and Co too low in energy beside many of their compounds, so this crystal's energy above the hull may be too high."], "values": {"log_moment_slope_with_log_volume": 2.77, "hydrostatic_bulk_modulus_GPa": 73.2}, "structure": {"cell": {"a": 10.702}, "sites": [["Cu", "4a", 0, 0, 0], ["Co", "4c", 0.25, 0.25, 0.25], ["Co", "16e", 0.6255, 0.6255, 0.6255], ["Te", "16e", 0.386, 0.386, 0.386], ["Te", "16e", 0.8625, 0.8625, 0.8625]], "relaxed_in": "r²SCAN", "starting_structure": "a calculated one, made by putting other elements into a structure from the Materials Project or the Crystallography Open Database and relaxing it with the learned potential PET-OMat"}, "ground_state": {"method": "r²SCAN", "program": "dft", "energy_above_hull_meV_per_atom": 28, "magnetic_order": "ferromagnetic"}, "notes_on_the_results": {"notes": ["With 2% less and more volume (steps of 0.02 in ln V), and the shape and atoms relaxed, in the same magnetic order, the pressure changes by +1.50 and −1.42 GPa, which is a bulk modulus of 73.2 GPa.", "The integral of the spin density's size, which is 0.19 μB per atom, changes by −6.49% when squeezed and by +4.59% when stretched, so d ln m/d ln V is 2.77. The net moment changes by −0.071 and +0.012 μB per formula unit."]}, "run_times": {"this_property": ["r²SCAN relaxation in a fixed cell, 3 runs (14 atoms, 7×7×7 k-mesh, spin-polarised): from 28 s (2 steps) to 63 s (3 steps) on 16 vCPUs (Intel Xeon), summing to 2.5 min."]}}